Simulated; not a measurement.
{"property": "capture of carriers at a defect's level", "host": "monoclinic HfO₂", "formula": "HfO2", "space_group": "P2_1/c", "defect": "S on a site of O next to an interstitial Li", "symbol": "S_O–Li_i", "level": "(+1/0)", "lies_on": "site 2 of O's 2 kinds (3 Hf at a mean 2.08 Å in the crystal)", "series": ["Capture at the levels of S_O–Li_i in monoclinic HfO₂", "Capture at the (+1/0) level of S_O in monoclinic HfO₂, alone and with a neighbouring defect", "Capture at the (+1/0) level of Li_i in monoclinic HfO₂, alone and with a neighbouring defect"], "method": "Every value is calculated by DFT, and not measured, in our plane-wave PAW DFT code. Each is under its method's name: the screened hybrid HSE06; DD-r²SCAN, which is r²SCAN with a share of 1/ε∞ = 0.22 of unscreened exact exchange; the middle-range hybrid HISS; or plain r²SCAN, whose gap is too narrow. The cell has 144 sites, on r²SCAN's lattice, with one mean-value k-point and smooth cutoffs centred on 510 eV (HSE06 and HISS) and 540 eV (DD-r²SCAN and r²SCAN). Each charge's start came from a search of many sites, shapes and spins in r²SCAN and HSE06, on an earlier build. HSE06 relaxed those starts. To find two states that a downhill path joins, one charge's structure is then given the other charge and relaxed. Each method relaxed both states at those spins, and followed each along the line through the minima, with closed shells kept unpolarised. Lower electronic states were searched for at both minima's structures, and not at the other points. The points take a looser SCF tolerance than the default, which moved a test's energy by under 0.2 meV. Where the carrier leaves its orbital on the defect, the difference of the two curves is extended as a straight line. Levels have Kumagai and Oba's correction (Phys. Rev. B 89, 195205), and count from that method's own band edges. The ions beyond the cell are added, as a second vibration that a point charge displaces, to the relaxation energies, Huang–Rhys factors, light, barriers and cross-sections. Cross-sections follow Alkauskas, Yan and Van de Walle (Phys. Rev. B 90, 075202), on each method's anharmonic curves. All take HSE06's electron–phonon coupling with the bands within 26 meV of the edge, uncorrected for the cell's charge, and a point charge's Sommerfeld factor at HSE06's harmonic mean mass. That analysis is by our own code. There is no spin–orbit coupling, dispersion term, vibrational entropy or narrowing of the gap by vibrations.", "lab_check": {"result": "This kind missed most of the marks that were set before it was compared with measurements. Only its levels passed. The figures are HSE06's, mostly for Si, Ge and GaN, and no gate oxide or silicon nitride was checked.", "levels": "Passed in HSE06 and DD-r²SCAN, and missed in the other two. 55 of 57 were found, and missed by 0.13 eV on average (10% of the gap), and by up to 0.67. DD-r²SCAN's missed by 0.13, HISS's by 0.18 and r²SCAN's by 0.28. Differences within a host missed by 0.14 eV, which is 90% of their mean size, though those over 0.2 eV had the right sign in 93% of pairs. The only three in oxides (Ga₂O₃ and ZnO) were all about 0.4 eV too shallow (34 to 71% of their depth). HSE06's gaps of GaN and AlN are 8% too narrow, and the other hybrids' 5 to 16% too wide. Oxides' gaps may be further off.", "relaxation_energies": "Missed. 20 were too large by 0.17 eV on average (53% of the measured mean), as an offset and not a factor, and the other hybrids' were larger still. In GaN about 0.07 eV of that comes from how the measured ones are defined. Changes within a host were good to 28%, and those over 0.1 eV had the right sign in 96% of pairs. Ten phonon energies were 37% too low, largely as they leave out the ions beyond the cell.", "light": "Missed. All 16 energies were too low, by 0.45 eV on average (17%; DD-r²SCAN's missed by 12% and HISS's by 11%) and by up to 1.3 in ZnO, though changes over 0.2 eV within a host all had the right sign. Ten widths in GaN were within 11% on average, but their order was unreliable.", "cross_sections": "Missed badly. 30 of 44 got a value. The 16 that release under three times their relaxation energy were off by a median factor of 10, and by up to 10⁵. The other 14 were off by a median factor of about 6,000, and by up to 10¹⁰ or more, nearly all too low, as were all 7 at attractive centres.", "barriers": "Missed. The cross-sections' own had a value for only 11, which missed by 0.02 eV on average, or as much as their size. Of the 16 classical barriers on the curves, 8 were under 0.1 eV, and the rest were 0.12 to 2.3 eV. So a high barrier or a small cross-section here doesn't show that the real capture is slow."}, "known_error": "A random sample, of 69 levels of 25 defects, was repeated in HSE06 in a cell about twice as large, at one k-point. In gaps over 2 eV the levels moved by 0.3% of the gap on average, the relaxation energies by 1.5% of their mean and the barriers by 5% of theirs. In narrower gaps those were 1.3%, 7% and 27%, the last mostly in a few cases. Cross-sections typically moved under twofold, but at worst by over 10⁵ (in Ge). By the later, fuller set of those repeats, about one in nine distances between the minima, and one in seven Huang–Rhys factors, moved by 10% or more. Searching 26 crossings in all coordinates changed their barriers by about 20% of their mean, and lowered 5 by over 0.1 eV. In a small cell, VASP's HSE06 repeated 172 sums of the two relaxation energies to 0.3% of their mean in the wider gaps, and to 0.5% in the narrower. In one more it ended in another electronic state, and was 55% higher. A barrier that rests on an extended curve is rough. Searching 61 defects again, with three times the random moves, found a lower state at 7 of their 183 stable charges (4%).", "definitions": "Q is the mass-weighted distance along the straight line from the higher charge's minimum (x = 0) to the lower's (x = 1). A charge's relaxation energy is its energy at the other's structure above its own minimum. Its phonon energy is from the cell's curvature along Q about that minimum, and its Huang–Rhys factor counts the phonons in its relaxation. A barrier on the curves is the least classical energy at which the two states meet, with the carrier at its band's edge. Tunnelling or a crossing off the line can make a real activation energy far lower, and a repulsive centre's field adds to it. Marcus's is (released − λ)²/4λ, for the mean relaxation energy λ, where the two are within twofold. A capture is inverted if it releases more than the final charge's relaxation energy. Light's energies are vertical ones, between the level and that band's edge. They're given where they lie in the gap and both charges keep the carrier on the defect, and don't show that it glows. A width is at half height, for a Gaussian. It takes one vibration along the line for all those in the cell, and so is narrower than they would give wherever soft and stiff ones both take part. A cross-section is for direct capture by many phonons alone, into one final structure, and is the coefficient over √(3kT/m), with the density-of-states mass. It leaves out capture through excited or hydrogen-like states, other vibrations, Auger capture and light, so a real one can be far larger. The carrier is taken to be in its band, though many oxides trap holes by themselves. A host's atom between the sites, with an empty site beside it, has sometimes just swung aside by about 1 Å, with its bonds whole. A small v is a vacancy.", "notes_with_values_in_HSE06_unless_they_name_another_method": ["In this host HSE06 traps a hole with no defect, about 0.11 eV from its band's edge. So a defect binds one only by as much as its level is deeper than that.", "Some of these results are doubtful; see the notes after them."], "band_gap_eV": {"HSE06": 5.72, "DD-r²SCAN": 6.58, "HISS": 6.58, "r²SCAN": 4.59}, "level_above_valence_band_eV": {"HSE06": 5.29, "DD-r²SCAN": 5.79, "HISS": 6.02, "r²SCAN": 4.43}, "distance_between_the_minima_u½Å": {"HSE06": 3.22, "DD-r²SCAN": 3.51, "HISS": 3.33, "r²SCAN": 2.99}, "longest_move_of_an_atom_Å": {"HSE06": 0.19, "DD-r²SCAN": 0.21, "HISS": 0.23, "r²SCAN": 0.17}, "part_of_each_relaxation_energy_from_ions_beyond_the_cell_eV": 0.28, "states": [{"charge": 1, "net_spin_μB": 0, "structure_in_HSE06": "One S lies 0.54 Å from a 3-fold site of O, with 3 Hf at 2.37 to 2.49 Å, 8 O at 2.65 to 3.06 Å and 1 Li at 2.69 Å. One Li lies between the sites, with 4 O at 1.80 to 2.15 Å, 3 Hf at 2.49 to 2.82 Å and 1 S at 2.69 Å. Those two atoms are 2.69 Å apart. Only an atom's twelve nearest neighbours are counted, and others may be as near as the last.", "relaxation_energy_eV": {"HSE06": 1.01, "DD-r²SCAN": 1.13, "HISS": 1.11, "r²SCAN": 0.87}, "phonon_energy_meV": {"HSE06": 25, "DD-r²SCAN": 25, "HISS": 25, "r²SCAN": 24}, "Huang_Rhys_factor": {"HSE06": 33.0, "DD-r²SCAN": 38.0, "HISS": 36.0, "r²SCAN": 28.0}}, {"charge": 0, "net_spin_μB": 1, "structure_in_HSE06": "One S lies 0.55 Å from a 3-fold site of O, with 3 Hf at 2.37 to 2.49 Å, 1 Li at 2.57 Å and 7 O at 2.69 to 2.98 Å. One Li lies between the sites, with 4 O at 1.85 to 2.14 Å, 2 Hf at 2.49 to 2.68 Å and 1 S at 2.57 Å. Those two atoms are 2.57 Å apart.", "relaxation_is_a_rough_one_from_an_extended_curve_in": "HSE06, DD-r²SCAN, HISS and r²SCAN", "relaxation_energy_eV": {"HSE06": 0.66, "DD-r²SCAN": 0.77, "HISS": 0.8, "r²SCAN": 0.56}, "phonon_energy_meV": {"HSE06": 21, "DD-r²SCAN": 21, "HISS": 22, "r²SCAN": 18}, "Huang_Rhys_factor": {"HSE06": 21.0, "DD-r²SCAN": 26.0, "HISS": 27.0, "r²SCAN": 19.0}}], "electron_capture": {"reaction": "S_O–Li_i(+1) + e⁻ → S_O–Li_i(0)", "centre": "attractive", "energy_released_eV": {"HSE06": 0.43, "DD-r²SCAN": 0.79, "HISS": 0.56, "r²SCAN": 0.15}, "barrier_rests_on_an_extended_curve_in": "HSE06, DD-r²SCAN, HISS and r²SCAN", "barrier_on_the_curves_eV": {"HSE06": 0.03, "DD-r²SCAN": 0.0, "HISS": 0.02, "r²SCAN": 0.08}, "Marcus's_barrier_eV": {"HSE06": 0.05, "DD-r²SCAN": 0.01, "HISS": 0.04, "r²SCAN": 0.11}, "absorbed_light_that_frees_the_carrier_eV": {"HSE06": 1.44, "DD-r²SCAN": 1.93, "HISS": 1.67, "r²SCAN": 1.03}, "doubts_on_the_cross_section": "A value over 2.7e-14 cm² passes what s-wave scattering allows at 300 K, so it only shows that the capture is very fast.", "direct_multiphonon_cross_section_at_300_K_cm²": {"HSE06": 7.1e-13, "DD-r²SCAN": 1.8e-12, "HISS": 6.7e-13, "r²SCAN": 7e-14}, "its_range_among_the_hybrids_in_decades": 0.4, "in_HSE06": {"coupling_eV_per_u½Å": 0.064, "coupling_taken_at": "S_O–Li_i(0)", "Sommerfeld_factor_at_300_K": 10.0, "coefficient_at_300_K_cm³_per_s": 6.7e-06, "cross_section_cm²": {"150 K": 1.5e-12, "450 K": 4.7e-13}, "its_activation_energy_near_300_K_eV": -0.03}}, "hole_capture": {"reaction": "S_O–Li_i(0) + h⁺ → S_O–Li_i(+1)", "centre": "neutral", "energy_released_eV": {"HSE06": 5.29, "DD-r²SCAN": 5.79, "HISS": 6.02, "r²SCAN": 4.43}, "barrier_on_the_curves_eV": {"HSE06": "over 2.5", "DD-r²SCAN": "over 2.5", "HISS": "over 2.5", "r²SCAN": "over 2.5"}, "Marcus's_barrier_eV": {"HSE06": "over 2.5", "DD-r²SCAN": "over 2.5", "HISS": "over 2.5", "r²SCAN": "over 2.5"}, "emitted_light_eV": {"HSE06": 4.28, "DD-r²SCAN": 4.65, "HISS": 4.91, "r²SCAN": 3.56}, "its_width_at_0_K_eV": {"HSE06": 0.49, "DD-r²SCAN": 0.5, "HISS": 0.5, "r²SCAN": 0.48}, "doubts_on_the_cross_section": "In HSE06 the capture releases over three times its relaxation energy, where one vibration gives far too little, and other routes usually take over.", "direct_multiphonon_cross_section_at_300_K_cm²": {"HSE06": "under 1e-24", "DD-r²SCAN": "under 1e-24", "HISS": "under 1e-24", "r²SCAN": "under 1e-24"}, "in_HSE06": {"coupling_eV_per_u½Å": 0.0071, "coupling_taken_at": "S_O–Li_i(0)", "Sommerfeld_factor_at_300_K": 1.0}}, "agreement_between_methods": {"the_level_lies": {"in the gap's upper half": "HSE06, DD-r²SCAN, HISS and r²SCAN"}, "the_lower_barrier_on_the_curves_is": {"the electron's": "HSE06, DD-r²SCAN, HISS and r²SCAN"}, "the_electron's_capture_is": {"not inverted": "HSE06, HISS and r²SCAN", "inverted": "DD-r²SCAN"}, "the_hole's_capture_is": {"inverted": "HSE06, DD-r²SCAN, HISS and r²SCAN"}, "range_of_λ_among_the_hybrids_as_percent_of_its_mean": 14}, "atoms_in_HSE06": {"orbital_that_takes_the_carrier": "By Löwdin's projections at x = 0.5 and one k-point, which can make like atoms differ, it has 41% on Hf1 (mostly d), 14% on Hf7 (mostly d) and 7% on Hf2 (mostly d), and 9% on the half of the atoms that is furthest from the defect.", "bonds_and_near_distances_that_change_most_Å_from_+1_to_0": ["Hf1–O9 3.210 → 2.991", "Hf1–Hf7 3.19 → 2.98", "Hf1–O4 2.111 → 2.251", "O4–Li1 2.153 → 2.013", "S1–Li1 2.692 → 2.571", "Hf5–Li1 2.822 → 2.906", "O8–Hf6 2.263 → 2.181"], "columns": "atom | place at x = 0, in Å from the defect's middle | move to x = 1, in Å | moments at x = 0 and 1, in μB | Bader charges likewise", "nearest_atoms": ["Li1 | 0.10 1.12 -0.74 | 0.06 -0.04 0.18 | 0.00 0.02 | 0.87 0.87", "S1 | -0.10 -1.12 0.74 | -0.01 0.02 0.03 | 0.00 0.04 | -1.18 -1.22", "O1 | 1.08 2.53 -1.29 | -0.01 -0.01 0.02 | 0.00 0.00 | -1.41 -1.41", "O2 | 0.54 0.03 -2.18 | -0.01 0.01 0.02 | 0.00 0.00 | -1.42 -1.42", "O3 | -1.67 2.12 -0.34 | -0.03 0.01 -0.03 | 0.00 0.01 | -1.44 -1.44", "O4 | 0.58 1.71 1.27 | -0.01 0.02 0.03 | 0.00 0.01 | -1.40 -1.41", "Hf1 | -1.34 0.83 1.28 | -0.14 -0.04 0.02 | 0.00 0.40 | 2.63 2.32", "Hf2 | 2.08 -2.06 0.61 | -0.02 0.01 -0.01 | 0.00 0.03 | 2.67 2.66", "Hf3 | -0.64 -1.61 -1.64 | 0.00 0.02 0.02 | 0.00 0.01 | 2.70 2.69", "Hf4 | 2.38 1.06 -2.07 | -0.01 0.00 0.01 | 0.00 0.00 | 2.76 2.75", "O5 | -2.25 -0.37 -0.62 | -0.05 -0.02 0.00 | 0.00 0.01 | -1.41 -1.41", "O6 | 0.83 -3.64 1.23 | 0.01 -0.02 -0.01 | 0.00 0.01 | -1.35 -1.35", "Hf5 | -0.64 3.71 -1.59 | 0.00 -0.02 0.00 | 0.00 0.00 | 2.76 2.76", "O7 | -2.76 -0.46 2.09 | -0.10 -0.15 0.04 | 0.00 0.04 | -1.40 -1.41", "O8 | -2.27 2.30 2.33 | 0.03 0.15 -0.05 | 0.00 0.04 | -1.39 -1.40", "Hf6 | -3.33 3.29 0.60 | 0.03 0.03 -0.01 | 0.00 0.01 | 2.77 2.76", "O9 | -4.42 1.70 1.31 | 0.09 -0.05 -0.05 | 0.00 0.00 | -1.36 -1.37", "Hf7 | -3.79 1.07 3.30 | 0.09 -0.01 -0.04 | 0.00 0.19 | 2.77 2.63"]}, "curves_in_HSE06": {"columns": "x | Q in u½Å | the cell's energy in eV above its own minimum, of S_O–Li_i(+1) | of S_O–Li_i(0). Brackets mark a point that the curve leaves out, as one charge's electrons are changing their state there or before it, and a dash one that wasn't obtained.", "points": ["-1.77 | -5.71 | 2.619 | (2.901)", "-1.32 | -4.26 | 1.413 | (1.715)", "-0.88 | -2.84 | 0.610 | (0.925)", "-0.44 | -1.40 | 0.145 | (0.463)", "0.00 | 0.00 | 0.000 | (0.288)", "0.25 | 0.81 | 0.047 | 0.231", "0.50 | 1.61 | 0.184 | 0.120", "0.75 | 2.42 | 0.410 | 0.033", "1.00 | 3.22 | 0.721 | 0.000", "1.53 | 4.92 | 1.650 | 0.169", "1.98 | 6.37 | 2.733 | 0.619", "2.44 | 7.86 | 4.126 | 1.413", "2.91 | 9.39 | 5.866 | 2.612"]}, "host_crystal": {"primitive_cell_Å": ["5.1136 0.0000 -0.0068", "0.0000 5.1816 0.0000", "-0.8647 0.0000 5.2237"], "supercell_matrix": [[-1, 2, -1], [1, 2, 1], [2, -1, -1]], "nearest_image_Å": 12.4, "means_over_directions_in_r²SCAN": {"optical_permittivity": 4.55, "static_permittivity": 17.6, "mean_longitudinal_optical_phonon_meV": 83}, "masses_of_one_band_and_valley_in_HSE06": {"electron": {"density_of_states": 1.6, "harmonic_mean": 1.3}, "hole": {"density_of_states": 3.1, "harmonic_mean": 2.7}}}, "notes_on_the_results": {"notes_with_values_in_HSE06_unless_they_name_another_method": ["This S_O–Li_i(0) lies 0.04 eV above the lowest that was found at that charge. The level between the two charges' lowest states is at 5.25 eV from the valence band's edge.", "When the lowest S_O–Li_i(0) was given a hole, it relaxed to a state 0.08 eV above the lowest S_O–Li_i(+1)."]}, "run_times": ["HSE06 relaxation and search for lower electronic states in our DFT code, 4 runs (145 atoms): 35 to 51 s each on one H100.", "HSE06 in our DFT code: both charges' relaxations, the points of both curves, and the searches for lower electronic states (145 atoms): 270 s on one H100.", "HSE06 relaxation of the perfect supercell, and band edges in the primitive cell, in our DFT code (144 atoms): 19 s on one H200.", "HSE06 electron–phonon couplings with the band edges in our DFT code (145 atoms): 127 s on one H100.", "DD-r²SCAN in our DFT code: both charges' relaxations, the points of both curves, and the searches for lower electronic states (145 atoms): 325 s on one H100.", "DD-r²SCAN relaxation of the perfect supercell, and band edges in the primitive cell, in our DFT code (144 atoms): 17 s on one H200.", "HISS in our DFT code: both charges' relaxations, the points of both curves, and the searches for lower electronic states (145 atoms): 301 s on one H100.", "HISS relaxation of the perfect supercell, and band edges in the primitive cell, in our DFT code (144 atoms): 49 s on one H200.", "r²SCAN in our DFT code: both charges' relaxations, the points of both curves, and the searches for lower electronic states (145 atoms): 1,242 s on 32 vCPUs (AMD EPYC 9755).", "r²SCAN relaxation of the perfect supercell, and band edges in the primitive cell, in our DFT code (144 atoms): 20 s on 32 vCPUs (AMD EPYC)."]}